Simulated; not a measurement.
{"formula": "Cu3Si2", "space_group": "R-3m", "property": "Bader charges", "method": {"name": "r²SCAN, with Bader's analysis of the density", "program": "our DFT code", "known_error": "In our tests on over 100 crystals, our DFT code's and VASP's mean charges of an element differed by 0.01 e in the median, and by about 0.3 e at most, in perchlorates, where our DFT code's match a calculation with all the electrons."}, "notes": ["A Bader charge is not an oxidation state: in a salt it's usually smaller, and in an alloy it also counts how the atoms share the space.", "Our own script averages the atoms' charges, and gives any maximum of the density on a bond between two like atoms of a non-metal or metalloid to those atoms.", "Electrons between the atoms, as in an electride, count as an atom's unless the density has a maximum there."], "structure": {"cell": {"a": 2.68, "c": 29.414}, "sites": [["Cu", "3a", 0, 0, 0], ["Cu", "6c", 0, 0, 0.2012], ["Si", "6c", 0, 0, 0.4006]], "relaxed_in": "r²SCAN", "starting_structure": "a calculated one from the Alexandria database"}, "values": {"mean_charges_e": {"Cu": -0.04, "Si": 0.06}, "mean_basin_volumes_Å3": {"Cu": 11.7, "Si": 13.0}}, "ground_state": {"method": "r²SCAN", "program": "our DFT code", "energy_above_hull_meV_per_atom": 184, "magnetic_order": "none"}, "run_times": {"this_property": ["Our DFT code, r²SCAN single point with Bader charges (5 atoms, 1,600 k-points): 16 s on 4 vCPUs (AMD EPYC)."]}}